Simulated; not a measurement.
{"formula": "TlFe2S3", "space_group": "P2_1/m", "property": "electronic permittivity and Born charges", "method": {"name": "HSE06 perturbation theory, with the ions held, on the structure from r²SCAN, in its magnetic order", "program": "dft", "known_error": "In our tests of HSE06 on 15 magnetic insulators, beside four in which it gave no value or didn't finish, the electronic permittivity was typically 6% from the measured one, and no crystal's mean error was much over 10%, except in two compounds of Eu, whose values were 20 and 51% too high."}, "notes": ["The indices and the reflectance, at normal incidence, hold well below the gap and above the vibrations, and the polarisability is by Clausius and Mossotti's relation. A single permittivity is a mean over directions, and the single index and the reflectance follow from the mean electronic permittivity. The principal indices are listed lowest first, and the birefringence is their spread.", "Tensors have x along a and y in the plane of a and b, and a Born tensor is that of the atom at its site's listed position, with a row for each direction of the field. An element's sites are numbered in the structure's order.", "The structure's stability wasn't tested in HSE06.", "The values leave out spin–orbit coupling.", "The remaining notes are on the crystal's structure and ground state.", "r²SCAN can choose the wrong magnetic order, or give one to a crystal that really has none."], "caution": "Some of these results are doubtful; see the notes after them.", "values": {"electronic_permittivity": 6.95, "refractive_index": 2.64, "principal_refractive_indices": [2.285, 2.772, 2.819], "birefringence": 0.534, "reflectance_below_the_gap": 0.203, "electronic_polarisability_Å3_per_formula_unit": 22.0, "electronic_permittivity_tensor": [[5.81, 0, 1.05], [0, 7.95, 0], [1.05, 0, 7.1]], "born_charges_e": [{"site": "Tl", "mean": 2.16, "tensor": [[2.25, 0, 0.29], [0, 1.9, 0], [0.02, 0, 2.34]]}, {"site": "Fe", "mean": 1.28, "tensor": [[0.72, 0.49, -0.23], [0.5, 2.47, -0.3], [-0.13, -0.16, 0.65]]}, {"site": "S1", "mean": -2.02, "tensor": [[-2.35, 0, -0.38], [0, -2.34, 0], [-1.22, 0, -1.37]]}, {"site": "S2", "mean": -0.66, "tensor": [[-0.24, 0, 0.67], [0, -2.15, 0], [0.81, 0, 0.42]]}, {"site": "S3", "mean": -2.05, "tensor": [[-1.11, 0, -0.12], [0, -2.35, 0], [0.64, 0, -2.69]]}]}, "structure": {"cell": {"a": 7.185, "b": 5.47, "c": 7.228, "beta": 102.86}, "sites": [["Tl", "2e", 0.1711, 0.25, 0.3473], ["Fe", "4f", 0.364, 0.5001, 0.8424], ["S", "2e", 0.1162, 0.25, 0.7911], ["S", "2e", 0.6298, 0.25, 0.8993], ["S", "2e", 0.6311, 0.25, 0.3967]], "relaxed_in": "r²SCAN", "starting_structure": "a measured one from the Crystallography Open Database"}, "ground_state": {"method": "r²SCAN", "program": "dft", "energy_above_hull_meV_per_atom": 0, "magnetic_order": "antiferromagnetic"}, "notes_on_the_results": {"notes": ["Where the gap without exact exchange is narrow or closed, as it is here, HSE06's electronic permittivity can be far off.", "The remaining notes are on the crystal's structure and ground state.", "The crystal's relaxation began in space group Cmcm with 12 atoms in the primitive cell, and didn't keep that symmetry.", "Without a U, the gap in r²SCAN of a compound with moments on an open d shell can be several times too narrow."]}, "run_times": {"this_property": ["HSE06 single point (24 atoms, 18 k-points, spin-polarised): 93 s on 16 vCPUs (Intel Xeon).", "HSE06 DFPT permittivity and Born charges with their ground state (24 atoms, 18 k-points, further k-points of its own for the field's response, spin-polarised): 28 min on 32 vCPUs (Intel Xeon).", "Together these used 15 vCPU-hours."]}}